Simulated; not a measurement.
{"formula": "CsLiUSe3", "space_group": "Cmcm", "property": "effective masses", "method": {"name": "r²SCAN+rVV10 without spin–orbit coupling or phonons, as the bare bands' conductivity masses, averaged over each edge's carriers at 300 K", "program": "The DFT code and BoltzTraP2 26.3.1"}, "notes": ["A carrier's mass is the harmonic mean over directions.", "The distance to the next band is the least at one k-point, among the states within 0.1 eV of the edge.", "The moments are held in their order, which a real crystal may have lost at 300 K. Another order, even of nearly the same energy, can halve or double a heavy mass.", "Values are capped at 50 mₑ. A heavier mass is only rough, and the interpolation's noise can make it far too light.", "In reality an actinide's 5f bands are much changed by spin–orbit coupling and by correlation, which are left out, so the figures for any edge that is made of them are only a rough guide.", "The remaining notes are on the crystal's structure and ground state.", "A partly filled 5f shell has several states in r²SCAN, and a calculation can end in one that is up to 0.1 eV per atom above the lowest, with another gap and another ranking of the magnetic orders.", "The ground state's moments on uranium are the spins alone, without the orbital moments that spin–orbit coupling brings. The real moments on uranium, and their order, may be quite different, or they may vanish.", "r²SCAN puts the filled 5f levels of uranium too high and the empty ones too low, so the real gap may be much wider than r²SCAN's.", "With spin–orbit coupling a gap in r²SCAN+rVV10 is usually too narrow, so it needn't be nearer the real one than the gap without.", "r²SCAN+rVV10 can choose the wrong magnetic order, or give one to a crystal that really has none."], "caution": "Some of these results are doubtful; see the notes after them.", "values": {"electron_mass_mₑ": 7.5, "electron_masses_by_direction_mₑ": {"along c": 3.4, "along a": 9.9, "along b": "over 50"}, "electron_density_of_states_mass_mₑ": 8.7, "effective_density_of_conduction_states_at_300_K_per_cm3": 6.5e+20, "distance_to_the_next_conduction_band_of_its_spin_eV": 0.0, "hole_mass_mₑ": 8.3, "hole_masses_by_direction_mₑ": {"along c": 4.7, "along a": 7.5, "along b": "over 50"}, "hole_density_of_states_mass_mₑ": 10, "effective_density_of_valence_states_at_300_K_per_cm3": 8.2e+20, "distance_to_the_next_valence_band_of_its_spin_eV": 0.0}, "structure": {"cell": {"a": 4.275, "b": 15.264, "c": 11.007}, "sites": [["Cs", "4c", 0, 0.2601, 0.25], ["Li", "4c", 0, 0.5399, 0.25], ["U", "4a", 0, 0, 0], ["Se", "4c", 0, 0.9513, 0.25], ["Se", "8f", 0, 0.3812, 0.5483]], "relaxed_in": "r²SCAN+rVV10", "starting_structure": "a calculated one from the Open Quantum Materials Database"}, "ground_state": {"method": "r²SCAN+rVV10", "program": "dft", "energy_above_hull_meV_per_atom": 0, "magnetic_order": "antiferromagnetic"}, "notes_on_the_results": {"notes": ["Electrons: 3.44 mₑ along c, 9.91 along a and over 110 along b, with a harmonic mean of 7.49. Their density-of-states mass, with all bands and valleys, is 8.73 mₑ. At the edge's own wavevector, the next band of its spin lies 0.17 eV higher. Among the states within 0.1 eV of the edge, that vertical distance falls to zero.", "Holes: 4.70 mₑ along c, 7.52 along a and 64 along b, with a harmonic mean of 8.30. Their density-of-states mass, with all bands and valleys, is 10.2 mₑ. At the edge's own wavevector, the next band of its spin lies 0.01 eV lower. Among the states within 0.1 eV of the edge, that vertical distance falls to zero.", "The gap of these bands, 0.80 eV, is well under HSE06's, 2.56, so their edges may be other states than the real ones, or have other shapes.", "The magnetic cell is twice as large as the crystal's primitive cell. That folds the bands, so the next band can be the same one, brought from another wavevector.", "The remaining notes are on the crystal's structure and ground state.", "In its magnetic order, a distortion shifts atoms by up to 0.01 Å, which is averaged out in the structure that is given.", "The ground state's band edges weren't searched for again with spin–orbit coupling, so its gap with that may be too wide."], "on_the_method": {"known_error": "We have no test on magnets or on bands as narrow as its electrons' and holes', whose masses depend strongly on the functional, and whose real carriers often hop as small polarons."}}, "run_times": {"this_property": ["r²SCAN+rVV10 single point with band energies, 7 runs (24 atoms, 144 k-points, spin-polarised): from 64 s (bands at 32 k-points) to 6.9 min (bands at 320 k-points) on 16 vCPUs, summing to 23 min.", "BoltzTraP2, band interpolation and Boltzmann transport (24 atoms, 16 bands, 565 irreducible k-points): 20 s on 4 vCPUs (AMD EPYC).", "Together these used 6.2 vCPU-hours."]}}